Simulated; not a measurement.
{"formula": "TiCuSi", "space_group": "P-62m", "property": "magnetic ground state among collinear orders", "method": {"name": "r²SCAN", "program": "dft", "known_error": "On metals with no moment on V to Ni or in an f shell in our tests, it told rightly whether a magnet has a net moment or is an antiferromagnet in 4 of 7, gave moments to 7 of 18 that have no magnetic order, and made weak magnets' moments several times too large. Its competing phases and elements may have used any of our builds. Put on one zero, their energies agreed within 0.13 meV per atom in nine of ten, but about one magnetic run in fifty ended in another state."}, "notes": ["The moments are spins alone, and a site's is that within a sphere whose radius is about 0.4 of its atom's shortest bond.", "A label such as Si1 counts that element's sites, in the structure's order.", "r²SCAN can give a metal moments that are too large, or that the real one lacks, and can choose the wrong order."], "caution": "Some of these results are doubtful; see the notes after them.", "structure": {"cell": {"a": 6.128, "c": 3.784}, "sites": [["Ti", "3f", 0.4253, 0, 0], ["Cu", "3g", 0.7568, 0, 0.5], ["Si", "1a", 0, 0, 0], ["Si", "2d", "1/3", "2/3", 0.5]], "relaxed_in": "r²SCAN", "starting_structure": "a calculated one from the Alexandria database"}, "values": {"magnetic_order": "antiferromagnetic", "kind_of_order_is_decided_in_this_method": true, "net_moment_μB_per_formula_unit": 0.0, "site_moments_μB": {"Ti": [0.6, -0.6], "Si1": [0.03, -0.03]}, "list_of_orders": [{"order": "the ground state's order (spins opposed in none of the Ti–Ti pairs at 3.18 Å and all at 3.76 Å)", "energy_meV_per_magnetic_atom": -31}, {"order": "spins opposed in 2/3 of the Ti–Ti pairs at 3.18 Å and all at 3.76 Å (0.4 μB on Ti)", "energy_meV_per_magnetic_atom": -7.0}, {"order": "parallel spins (0.4 μB on Ti)", "energy_meV_per_magnetic_atom": 0}, {"order": "no moments", "energy_meV_per_magnetic_atom": 7.9}]}, "ground_state": {"method": "r²SCAN", "program": "dft", "energy_above_hull_meV_per_atom": 25}, "notes_on_the_results": {"notes": ["By their coarse meshes of k-points, the list's energies can be several meV off.", "The crystal lies 25 meV per atom above another structure of this formula, one from the Materials Project in space group Pnma.", "Spins are parallel out to 3.16 Å, and opposed in all of the Ti–Ti pairs at 3.78 Å and in none at 4.51 Å. The spins form alternating (001) layers, 3.8 Å apart.", "This is the lowest state found from ten collinear starts. The list's distances and energies, per Ti, are from rougher runs with fewer k-points, on the structure relaxed from parallel spins. With the two compared states relaxed and with the full k-points, this state lies 33 meV per Ti below parallel spins."]}}